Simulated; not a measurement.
{"formula": "CaP", "space_group": "P-62m", "property": "band gap under pressure", "method": {"name": "r²SCAN, from cells of slightly less and more volume with the shape and atoms relaxed, at 0 K", "program": "dft", "known_error": "In our tests of r²SCAN on nine mostly stiff crystals without moments, the gap's dE/d ln V was on average 1.0 eV from the measured one and its dE/dP 7 meV per GPa, though a soft crystal's error per GPa can be many times that."}, "caution": "Some of these results are doubtful; see the notes after them.", "structure": {"cell": {"a": 7.636, "c": 5.725}, "sites": [["Ca", "3f", 0.3083, 0, 0], ["Ca", "3g", 0.6428, 0, 0.5], ["P", "2e", 0, 0, 0.3042], ["P", "4h", "1/3", "2/3", 0.2008]], "relaxed_in": "r²SCAN", "starting_structure": "a calculated one from the Materials Project"}, "values": {"gap_slope_with_pressure_meV_per_GPa": -4.3, "gap_slope_with_log_volume_eV": 0.24, "least_direct_gap_slope_with_log_volume_eV": 0.54, "hydrostatic_bulk_modulus_GPa": 56.6}, "ground_state": {"method": "r²SCAN", "program": "dft", "energy_above_hull_meV_per_atom": 0, "band_gap_eV": 0.61, "magnetic_order": "none"}, "notes_on_the_results": {"notes": ["With 2% less and more volume (steps of 0.02 in ln V), and the shape and atoms relaxed, the pressure changes by +1.18 and −1.08 GPa, which is a bulk modulus of 56.6 GPa. Each 1% of volume changes a by 0.33% and c by 0.34%.", "The r²SCAN gap changes by −6 meV when squeezed and by +4 meV when stretched, so dE/d ln V is 0.24 eV and dE/dP is −4.3 meV per GPa.", "The least direct gap changes by −11 meV when squeezed and by +10 meV when stretched, so its dE/d ln V is 0.54 eV and its dE/dP is −9.6 meV per GPa.", "A slope of under 1 eV in the volume is within the method's error, so even its sign is unsure.", "The remaining notes are on the crystal's structure and ground state.", "At its size, the gap in r²SCAN is typically 20 to 40% too narrow, by our tests, and can be under half the real one."]}, "run_times": {"this_property": ["r²SCAN relaxation in a fixed cell, 5 runs (12 atoms, 175 k-points): from 7 s (2 steps) to 17 s (4 steps) on 16 vCPUs (AMD EPYC), summing to 61 s.", "r²SCAN single point with band energies, 3 runs (12 atoms, 96 k-points, bands at 30 k-points): 19 to 22 s each on 4 vCPUs (AMD EPYC), summing to 62 s.", "Together these used 20 vCPU-minutes."]}}